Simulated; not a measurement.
{"formula": "Ti2NiOsSb2", "space_group": "I-42d", "property": "refractive index and optical absorption", "method": {"name": "r²SCAN by independent particles, moved to HSE06's gap, without excitons, local fields, phonons or spin–orbit coupling", "program": "dft", "known_error": "In our tests on 54 crystals with direct gaps over 1.2 eV, it missed the refractive index measured below the gap by 3% on average, while Abbe numbers were about a quarter too high, and absorption near the edge was often only half the measured."}, "notes": ["If p, d or f levels of Os and Sb form a band edge, spin–orbit coupling mixes them, which can brighten a weak or forbidden transition, though not one that parity forbids, and can shrink the spread between polarisations.", "The onsets share the error of HSE06's gap. In our tests on eight compounds of Cr, Fe, Co or Ni without moments, HSE06's gap was always wider than the measured one, by 0.5 to 2.3 eV, about as much as it lay above plain r²SCAN's."], "caution": "Some of these results are doubtful; see the notes after them.", "values": {"refractive_index_at_long_wavelengths": 4.27, "electronic_permittivity": 18.2, "refractive_index_at_589_nm": 5.51, "refractive_index_at_589_nm_by_polarisation": {"across c": 5.47, "along c": 5.59}, "birefringence_at_long_wavelengths": 0.02, "birefringence_at_589_nm": 0.12, "abbe_number": null, "onset_of_direct_absorption_at_1_per_μm_eV": 1.28, "onset_above_band_gap_eV": 0.44, "onset_of_direct_absorption_at_10_per_μm_eV": 1.79, "direct_absorption_at_589_nm_per_μm": 40, "efficiency_of_an_ideal_solar_cell_0.5_μm_thick_by_direct_absorption_percent": 19.5}, "structure": {"cell": {"a": 6.041, "c": 12.05}, "sites": [["Ti", "8d", 0.2536, 0.25, 0.125], ["Ni", "4a", 0, 0, 0], ["Os", "4b", 0, 0, 0.5], ["Sb", "8d", 0.7634, 0.25, 0.125]], "relaxed_in": "r²SCAN", "starting_structure": "a calculated one from the Open Quantum Materials Database"}, "ground_state": {"method": "r²SCAN", "program": "dft", "energy_above_hull_meV_per_atom": 0, "magnetic_order": "none"}, "notes_on_the_results": {"notes": ["Every transition is moved up by 0.28 eV, which makes the least direct gap 1.00 eV, as in HSE06. The band gap in HSE06 is 0.84 eV, and without phonons nothing is absorbed between the two.", "The transition across r²SCAN's least direct gap, at Γ, is forbidden or nearly so: its Kane energy 2|p|²/m is under 0.01 eV. The first transition at that point whose mean Kane energy is 1 eV or more lies 1.46 eV higher.", "Some polarisation reaches 1 per μm at 1.22 eV, and at 1.37 eV all of them do, a spread of 0.14 eV. By axis, it is first reached at 1.22 eV across c and 1.37 eV along c.", "Up to 8 eV, the mean ε₂, smoothed by 0.1 eV, has peaks of 26 at 2.5 eV, 21 at 4.1 eV and 9.8 at 6.4 eV.", "Light of 589 nm lies above the direct gap, so the index there is the real part of a complex one, which we haven't tested and which can change fast with the wavelength. The mean index doesn't rise from 656 nm to 486, where it is 5.93 and 4.66, so it has no Abbe number.", "Sunlight (AM1.5G) offers 52.5 mA/cm² above the band gap of 0.84 eV, of which a film 500 nm thick on a mirror, with no reflection at its front, absorbs 38.6 by direct transitions. With only the radiative loss of a perfect absorber with that gap, a film's efficiency would be 19.5%.", "Spin–orbit coupling, which is left out, narrows the least direct gap by 0.06 eV, and may move the onsets by as much.", "The remaining notes are on the crystal's structure and ground state.", "Without spin–orbit coupling, a narrow gap in r²SCAN of a compound of Sb, Te, Hg or Tl can be too wide as well as too narrow."]}, "run_times": {"this_property": ["HSE06 single point with band energies (12 atoms, 75 k-points, bands at 4 k-points): 24 s on 16 vCPUs (AMD EPYC).", "r²SCAN single point with independent-particle optics (12 atoms, 147 k-points, 172 bands, k·p interpolation between the k-points): 2.6 min on 4 vCPUs (Intel Xeon).", "r²SCAN single point with independent-particle optics (12 atoms, 147 k-points, 1 k-point for the optics, 57 empty bands): 55 s on 4 vCPUs (Intel Xeon).", "Together these used 21 vCPU-minutes."]}}